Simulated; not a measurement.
{"formula": "YCuSi", "space_group": "P6_3/mmc", "property": "optical response and colour of a metal", "method": {"name": "r²SCAN", "program": "our DFT code", "known_error": "In our tests on 21 metals, its reflectance near 633 nm missed the measured one by 4 percentage points in the median, but by 19 to 28 in copper, TiN and AuAl₂, and in an earlier test by 38 in VN."}, "notes": ["The spectrum is that of independent particles, without local fields or spin–orbit coupling. The free electrons' damping isn't calculated, but taken as 0.1 eV. The transitions between bands are smeared by 0.1 eV, and their lifetimes, which would smooth peaks and dips, are left out.", "A reflectance is a flat surface's at normal incidence, and the colour is that of its mirror reflection in daylight. They and ε are means over polarisations. The film is free-standing and has that mean ε, and the sunlight is AM1.5G. The sphere is far smaller than the wavelength, and a value for a range is a mean over photon energy. The dip is the lowest clear local minimum from 390 to 750 nm, and its place is only rough.", "r²SCAN puts the filled d bands of Cu too high, so any transitions from them begin too low, in a true metal by some tenths of an eV.", "The lowest plasmon is taken as the first energy at which ε₁ rises through zero with an ε₂ under 2, or under 5 if that zero is sharp. The strongest peak of energy loss can lie far higher. Over 8 eV ε₁ often grazes zero, so the plasmon can be many eV wide, and another zero could have counted. Its energy hasn't been tested against measurement."], "structure": {"cell": {"a": 4.098, "c": 7.679}, "sites": [["Y", "2a", 0, 0, 0], ["Cu", "2c", "1/3", "2/3", 0.25], ["Si", "2d", "1/3", "2/3", 0.75]], "relaxed_in": "r²SCAN", "starting_structure": "a calculated one from the Open Quantum Materials Database"}, "values": {"unscreened_plasma_energy_of_free_electrons_eV": 2.87, "least_unscreened_plasma_energy_over_polarisations_eV": 2.14, "polarisation_of_plasmon_and_onset": "across c", "lowest_plasmon_eV": 14.92, "interband_onset_eV": null, "reflectance_percent": {"450 nm": 29, "550 nm": 47, "633 nm": 61, "650 nm": 62}, "permittivity_at_633_nm": {"ε1": -7.7, "ε2": 12}, "dip_in_reflectance": {"wavelength_nm": 460, "reflectance_percent": 29}, "interband_ε2": {"0.5 eV": 7.5, "0.75 eV": 8.5, "1 eV": 65, "1.25 eV": 40, "1.5 eV": 27, "2 eV": 11, "3 eV": 7.8, "5 eV": 9.8}, "plasmonic_quality_−ε1/ε2_at_633_nm": 0.62, "colour_CIELAB": {"L*": 74, "a*": 9, "b*": 22, "C*": 24}, "sunlight_absorbed_by_an_opaque_piece_percent": 46, "daylight_through_a_10_nm_film_percent": 47, "width_of_hyperbolic_range_eV": 0.18, "absorption_of_a_small_sphere_in_water_um2_per_um3": {"400 to 700 nm": 23, "700 to 1350 nm": 4.4}, "mean_interband_ε2_from_800_to_2500_nm": 31}, "ground_state": {"method": "r²SCAN", "program": "our DFT code", "energy_above_hull_meV_per_atom": 0, "magnetic_order": "none"}, "notes_on_the_results": {"notes": ["The free electrons' plasma energy is 2.87 eV (3.2 across c and 2.1 along c). The plasmon is given for light polarised across c, where the crystal conducts best. That polarisation's ε₁ first rises through zero at 0.60 eV, but with an ε₂ of 7.0 that is too damped to count as a plasmon. The lowest zero that is sharp, or has little loss, is the plasmon at 14.92 eV.", "Up to 8 eV, the mean ε₂ of the transitions between bands has local peaks of 65 at 1.0 eV and 11 at 4.4 eV. For light polarised across c, the ε₂ of the transitions between bands is already over 1 at 0.3 eV, the lowest energy that is looked at, so no onset is given. A clear window, in which it stays under 1 just above the plasmon, is looked for only where the plasmon lies under 5 eV.", "At 633 nm, by axis, ε is −9.9 + 13i across c and −3.3 + 12i along c. Depending on the polarisation, it reflects 66% across c and 52% along c, a contrast of 14 points.", "Between 0.5 and 5 eV, a small sphere of it in water absorbs with its most prominent peak at 2.29 eV, where its cross-section for each volume is 35 μm² per μm³ and ε is −2.3 + 5.9i for the polarisation that absorbs most. By 5 eV that cross-section has risen further, to 47. The sphere's plasmon needs ε₁ near −3.5 and a small ε₂.", "From 0.36 eV to 0.54 eV the crystal is hyperbolic: ε₁ is negative for one polarisation and positive for another, and in both larger in size than ε₂. The loss matters least at 0.44 eV, where ε is −32 + 23i across c and 28 + 12i along c. Its lower end is set by the positive ε₁, and just beyond it ε is 12 + 14i along c. Its upper end is set by the negative ε₁, and just beyond it ε is −8.4 + 9.6i across c.", "The remaining notes are on the crystal's structure and ground state.", "The crystal's relaxation began in space group Pnma with 12 atoms in the primitive cell, and ended within 0.03 Å of the higher symmetry of space group P6_3/mmc.", "An estimate puts this formula's other structure higher. It rests on a stored DFT result in ABINIT's r²SCAN, shifted by a fit to the scale of our DFT code's r²SCAN. Only the shift depends on a structure that a learned potential relaxed."]}, "run_times": {"this_property": ["Our DFT code, r²SCAN single point with independent-particle optics (6 atoms, 726 k-points, 80 bands, k·p interpolation between the k-points): 73 s on 4 vCPUs (Intel Xeon)."]}}